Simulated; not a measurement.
{"formula": "Ti3B3N", "space_group": "Cmcm", "property": "optical response and colour of a metal", "method": {"name": "r²SCAN", "program": "dft", "known_error": "In our tests on 21 metals, its reflectance near 633 nm missed the measured one by 4 percentage points in the median, but by 19 to 28 in copper, TiN and AuAl₂, and in an earlier test by 38 in VN."}, "notes": ["The spectrum is that of independent particles, without local fields or spin–orbit coupling. The free electrons' damping isn't calculated, but taken as 0.1 eV. The transitions between bands are smeared by 0.1 eV, and their lifetimes, which would smooth peaks and dips, are left out.", "A reflectance is a flat surface's at normal incidence, and the colour is that of its mirror reflection in daylight. They and ε are means over polarisations. The film is free-standing and has that mean ε, and the sunlight is AM1.5G. The sphere is far smaller than the wavelength, and a value for a range is a mean over photon energy.", "The lowest plasmon is taken as the first energy at which ε₁ rises through zero with an ε₂ under 2, or under 5 if that zero is sharp. The strongest peak of energy loss can lie far higher. Over 8 eV ε₁ often grazes zero, so the plasmon can be many eV wide, and another zero could have counted. Its energy hasn't been tested against measurement."], "structure": {"cell": {"a": 3.179, "b": 27.504, "c": 3.015}, "sites": [["Ti", "4c", 0, 0.0477, 0.25], ["Ti", "4c", 0, 0.714, 0.25], ["Ti", "4c", 0, 0.8596, 0.25], ["B", "4c", 0, 0.4202, 0.25], ["B", "4c", 0, 0.484, 0.25], ["B", "4c", 0, 0.6133, 0.25], ["N", "4c", 0, 0.7875, 0.25]], "relaxed_in": "r²SCAN", "starting_structure": "a calculated one, made by putting other elements into a structure from the Materials Project or the Crystallography Open Database and relaxing it with the learned potential PET-OMat"}, "values": {"unscreened_plasma_energy_of_free_electrons_eV": 2.99, "least_unscreened_plasma_energy_over_polarisations_eV": 2.35, "polarisation_of_plasmon_and_onset": "along c", "lowest_plasmon_eV": 21.81, "interband_onset_eV": null, "reflectance_percent": {"450 nm": 50, "550 nm": 55, "633 nm": 54, "650 nm": 53}, "permittivity_at_633_nm": {"ε1": 2.2, "ε2": 22}, "interband_ε2": {"0.5 eV": 70, "0.75 eV": 54, "1 eV": 36, "1.25 eV": 25, "1.5 eV": 21, "2 eV": 22, "3 eV": 12, "5 eV": 8.9}, "colour_CIELAB": {"L*": 78, "a*": -1, "b*": 4, "C*": 4}, "sunlight_absorbed_by_an_opaque_piece_percent": 44, "daylight_through_a_10_nm_film_percent": 22, "width_of_hyperbolic_range_eV": 0.0, "absorption_of_a_small_sphere_in_water_um2_per_um3": {"400 to 700 nm": 15, "700 to 1350 nm": 5.8}, "mean_interband_ε2_from_800_to_2500_nm": 39}, "ground_state": {"method": "r²SCAN", "program": "dft", "energy_above_hull_meV_per_atom": 20, "magnetic_order": "none"}, "notes_on_the_results": {"notes": ["The DFT code found the electrons' ground state again for the spectrum, with its own PAW datasets, at the structure that an earlier build had relaxed. The spectrum's ε₁ includes, at each photon energy, the part from the empty bands above those that are summed, and from the atoms' cores where their datasets allow that.", "The free electrons' plasma energy is 2.99 eV (3.2 along a, 2.3 along b and 3.4 along c). The plasmon is given for light polarised along c, where the crystal conducts best. That polarisation's ε₁ first rises through zero at 1.60 eV, but with an ε₂ of 18 that is too damped to count as a plasmon. The lowest zero that is sharp, or has little loss, is the plasmon at 21.81 eV.", "Up to 8 eV, the mean ε₂ of the transitions between bands has a local peak of 9.4 at 5.2 eV. For light polarised along c, the ε₂ of the transitions between bands is already over 1 at 0.3 eV, the lowest energy that is looked at, so no onset is given. A clear window, in which it stays under 1 just above the plasmon, is looked for only where the plasmon lies under 5 eV.", "At 633 nm, by axis, ε is 3.8 + 19i along a, −0.72 + 27i along b and 3.6 + 21i along c. Depending on the polarisation, it reflects 50% along a, 59% along b and 52% along c, a contrast of 8 points by the unrounded values.", "The absorption of a small sphere of it in water has no strong, clear peak between 0.5 and 5 eV, but rises to 41 μm² per μm³ by 5 eV. The sphere's plasmon needs ε₁ near −3.5 and a small ε₂.", "From 1.80 eV to 4.02 eV, ε₁ is negative for one polarisation and positive for another, and that is the widest of several such stretches. But to count as hyperbolic it has to be larger in size than ε₂ in both, and no such range is 0.05 eV wide. Within that stretch it comes nearest at 3.56 eV, where ε is 1.9 + 10i along a, −1.7 + 9.0i along b and −0.16 + 11i along c.", "ε₁ only grazes zero at the plasmon of 21.81 eV, so a small change in ε₁ would remove that crossing. At energies just above the plasmon it stays under 0.04, and it turns negative again at 22.32 eV. Its widest positive stretch after that is from 22.67 eV to the spectrum's end, at 24.00 eV."]}, "run_times": {"this_property": ["r²SCAN single point with independent-particle optics (14 atoms, 440 k-points, 78 empty bands, k·p interpolation between 220 of the k-points): 93 s on 16 vCPUs (Intel Xeon)."]}}